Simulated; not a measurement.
{"formula": "Li5CrBr4Cl4", "space_group": "Cmmm", "property": "band gap", "method": {"name": "HSE06, without phonons or spin–orbit coupling", "program": "dft", "known_error": "In our tests on 44 magnetic insulators of 3d metals, HSE06 missed the measured gap, mostly an edge of absorption, by 0.7 eV on average, and was usually too wide."}, "notes": ["Whether the gap is direct is judged in the zone of the magnetic cell, which is twice as large as the crystal's primitive cell and folds its bands.", "Excitations within a partly filled d shell can absorb light far below this gap.", "The remaining notes are on the crystal's structure and ground state.", "r²SCAN+U can choose the wrong magnetic order, or give one to a crystal that really has none."], "values": {"band_gap_eV": 3.3, "gap_type": "direct", "least_direct_gap_eV": 3.3, "sizes_of_the_largest_moments_within_atomic_spheres_μB": {"Cr": 2.84}}, "structure": {"cell": {"a": 7.316, "b": 10.748, "c": 7.415}, "sites": [["Li", "2a", 0, 0, 0], ["Li", "8m", 0.25, 0.25, 0.2288], ["Cr", "2d", 0, 0, 0.5], ["Br", "8o", 0.2466, 0, 0.263], ["Cl", "4i", 0, 0.241, 0], ["Cl", "4j", 0, 0.2214, 0.5]], "relaxed_in": "r²SCAN+U (U = 1 eV on Cr)", "starting_structure": "a calculated one, made by putting other elements into a structure from the Materials Project or the Crystallography Open Database and relaxing it with the learned potential PET-OMat"}, "ground_state": {"method": "r²SCAN+U", "program": "dft", "energy_above_hull_meV_per_atom": 12, "band_gap_eV": 2.41, "magnetic_order": "antiferromagnetic"}, "run_times": {"this_property": ["HSE06 single point with band energies (28 atoms, 18 k-points, bands at 4 k-points, spin-polarised): 31 s on 32 vCPUs (Intel Xeon)."]}}